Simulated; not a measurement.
{"formula": "Cr5Pt3", "space_group": "Cmmm", "property": "magnetic ground state among collinear orders", "method": {"name": "r²SCAN", "program": "dft", "known_error": "On metals of V to Ni other than oxides and halides in our tests, it told rightly whether a magnet has a net moment or is an antiferromagnet in 82 of 96, made strong magnets' net moments 14% too large on average, and gave moments to 13 of 22 that have no magnetic order. Its competing phases and elements may have used any of our builds. Put on one zero, their energies agreed within 0.13 meV per atom in nine of ten, but about one magnetic run in fifty ended in another state."}, "notes": ["The moments are spins alone, and a site's is that within a sphere whose radius is about 0.4 of its atom's shortest bond.", "A label such as Cr1 counts that element's sites, in the structure's order.", "The values with spin–orbit coupling rest on a further run, with no atom moved and the spins started along c. All the others leave it out.", "The polarisation is averaged over about 0.1 eV.", "Moments that are too large can reverse the polarisation's sign, as they do in iron.", "r²SCAN puts the magnetic metals Cr, Fe and Co too low in energy beside many of their compounds, so one that has been made can seem unstable, most of all where that element is among its competing phases.", "In our tests r²SCAN made most magnetic metals' net moments too large, a few by over half. A weak moment can be several times too large, and even a large one may not be real.", "r²SCAN's large moments on Cr made several metals' volumes over 5% too large in our tests."], "caution": "Some of these results are doubtful; see the notes after them.", "structure": {"cell": {"a": 7.563, "b": 7.728, "c": 3.925}, "sites": [["Cr", "2a", 0, 0, 0], ["Cr", "4e", 0.25, 0.25, 0], ["Cr", "4j", 0, 0.2618, 0.5], ["Pt", "2b", 0.5, 0, 0], ["Pt", "4h", 0.2382, 0, 0.5]], "relaxed_in": "r²SCAN", "starting_structure": "a calculated one from the Alexandria database"}, "values": {"magnetic_order": "ferrimagnetic", "kind_of_order_is_decided_in_this_method": true, "net_moment_μB_per_formula_unit": 3.33, "magnetisation_T": 0.34, "site_moments_μB": {"Cr1": 3.06, "Cr2": -3.1, "Cr3": 3.1}, "spin_polarisation_at_fermi_level_percent": 13, "with_spin_orbit": {"sizes_of_spin_moments_μB": {"Cr": 3.09}, "net_spin_moment_μB_per_formula_unit": 3.43}, "without_it_on_the_same_k_points": {"sizes_of_spin_moments_μB": {"Cr": 3.1}, "net_spin_moment_μB_per_formula_unit": 3.44}, "list_of_orders": [{"order": "the ground state's order (spins opposed in all of the Cr1–Cr2 pairs at 2.70 Å and all of the Cr2–Cr3 pairs at 2.73 Å)", "energy_meV_per_magnetic_atom": -640}, {"order": "spins opposed in none of the Cr1–Cr2 pairs at 2.70 Å and all of the Cr2–Cr3 pairs at 2.73 Å", "energy_meV_per_magnetic_atom": -555}, {"order": "spins opposed in all of the Cr1–Cr2 pairs at 2.70 Å and half of the Cr2–Cr3 pairs at 2.73 Å", "energy_meV_per_magnetic_atom": -428}, {"order": "parallel spins", "energy_meV_per_magnetic_atom": 0}]}, "ground_state": {"method": "r²SCAN", "program": "dft", "energy_above_hull_meV_per_atom": 23}, "notes_on_the_results": {"notes": ["By their coarse meshes of k-points, the list's energies can be several meV off.", "Spins are opposed in all of the Cr1–Cr2 pairs at 2.70 Å and in all of the Cr2–Cr3 pairs at 2.73 Å.", "This is the lowest state found from 29 collinear starts. The list's distances and energies, per Cr, are from rougher runs with fewer k-points, on one structure close to the final one. With the two compared states relaxed and with the full k-points, this state lies 198 meV per Cr below the state that parallel spins led to. Some spins of a parallel start turned over by themselves, so there is no relaxed parallel state to compare with. The list leaves out further states, from −425 up."]}}